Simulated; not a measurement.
{"formula": "La6Al2GeS14", "space_group": "P3", "property": "second-order optical susceptibility", "method": {"name": "r²SCAN perturbation theory to third order, for the electrons at low frequency with the ions held", "program": "The DFT code, with our own scripts for the figures over directions", "known_error": "In our tests on 17 crystals with gaps over 1.5 eV in r²SCAN, a main entry was typically 15% from the one measured with infrared light and at worst 3 times it, in NaNO₂, and small entries were far rougher."}, "notes": ["The response has local fields but no excitons, and keeps r²SCAN's own gap, which is about 2.4 eV on its k-mesh, though a mesh can miss the band edges.", "d is half of χ⁽²⁾, in Voigt's notation with x along a and z along c. Symmetry, and Kleinman's at low frequency, gives the entries that aren't listed, and all change sign in the inverted crystal.", "A powder's d is Kurtz and Perry's root mean square over orientations, which ignores phase matching. The largest d is a size, without its sign.", "The remaining notes are on the crystal's structure and ground state.", "The gap in r²SCAN is typically 20 to 30% too narrow, by our tests."], "values": {"powder_d_pm_per_V": 3.02, "largest_d_with_pump_and_harmonic_polarised_alike_pm_per_V": 4.33, "light_polarised_for_that_d": "at θ = 66° from z and φ = −13° from x", "d_pm_per_V": {"d33": -2.87, "d31": 2.68, "d11": 1.83, "d22": 1.48}, "refractive_indices_for_light_polarised": {"across c": 2.518, "along c": 2.473}, "miller_ratio_pm_per_V": 0.021}, "structure": {"cell": {"a": 10.289, "c": 5.936}, "sites": [["La", "3d", 0.102, 0.2993, 0], ["La", "3d", 0.4598, 0.4321, 0.5129], ["Al", "1a", 0, 0, 0.586], ["Al", "1b", "1/3", "2/3", 0.7409], ["Ge", "1c", "2/3", "1/3", 0.0893], ["S", "1a", 0, 0, 0.2146], ["S", "1c", "2/3", "1/3", 0.7216], ["S", "3d", 0.1026, 0.5805, 0.9676], ["S", "3d", 0.1825, 0.4351, 0.512], ["S", "3d", 0.231, 0.1462, 0.7311], ["S", "3d", 0.4407, 0.1857, 0.2361]], "relaxed_in": "r²SCAN", "starting_structure": "a guess, made by putting other elements into another crystal's structure, and relaxing or resizing it with learned potentials"}, "ground_state": {"method": "r²SCAN", "program": "dft", "energy_above_hull_meV_per_atom": 1, "magnetic_order": "none"}, "notes_on_the_results": {"notes": ["Miller's ratio is the powder's d over the cube of the mean linear susceptibility. The run bounds its own numerical error at 0.01 pm/V in an entry of d."]}, "run_times": {"this_property": ["r²SCAN DFPT Raman tensors and χ⁽²⁾ with their ground state (23 atoms, 36 k-points, 45-point k-mesh for the density and further k-points of its own for the field's response): 6.5 min on 16 vCPUs (Intel Xeon)."]}}